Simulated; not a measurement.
{"film": "amorphous InGaZnO₄ (cooled at 270 K/ps)", "defect": "one added H", "method": "Plane-wave PAW DFT in VASP 6.6.1, with the potentials In_d, Ga_d_GW, Zn, O and H, at 450 eV, in a periodic amorphous cell of about 72 metal atoms, made self-consistent at the one k-point (¼, ¼, ¼). Each run begins with a rough one in PBEsol, which in a charged cell gives a BRMIX warning, as it starts from neutral atoms. Every run is a single point at a structure that r²SCAN relaxed in our DFT code, in a cell that a learned potential had quenched. A defect's structure is a minimum from a search about one site. It needn't be the lowest there, nor its charge the stable one. The cell has one defect for about 100 O, and a uniform background cancels any charge. Its O are matched to the perfect film's by the least movement, which also names any vacant site, and a distance from the defect is from the nearest of that site and its H. The O K edge is the absorption of X-rays by one O's 1s electron, in the dipole approximation, as the mean of three polarisations. The cell is made self-consistent, without spin, with a whole 1s electron or half of one taken from that O and from the cell, in the meta-GGA r²SCAN or LAK. With that density held, the empty levels are found at four special k-points. A line's energy is its level, plus the cost in total energy of the whole hole in the same functional, plus one constant for each method, which puts crystalline ZnO's highest peak at 537.6 eV, the median of seven published spectra, which span 1.1 eV. Lines are Gaussians, 1 eV wide at half height, and there are no vibrations or excitations of a second electron. Everything is for 528 to 548 eV. The edge is where the cross-section first reaches 0.25 Mb, the mean energy is weighted by it, and a peak is a maximum that stands out by 3% of the highest. An initial-state shift is the depth of r²SCAN's 1s level with no hole, less the mean in the perfect cell. For that, the levels of the half of the atoms that lie furthest from the defect are aligned with the perfect cell's. The O is the hydroxyl's, or at a vacancy the one within 4 Å whose level the vacancy changes most, up or down. It's compared with the O at the same site of the perfect film. A film's spectrum would be the mean over all its O. The initial-state shifts aren't corrected for the charged defect's periodic images or background. In, Ga and Zn count as bonded to O within 2.65, 2.35 and 2.5 Å, and to H within 2.45, 2.2 and 2.25, and H to O within 1.3.", "film's_making": "The film is modelled by 8 cubic, periodic and stoichiometric cells of 168 atoms, with no surface and no hydrogen of their own. A learned potential cooled each from a melt, at 270 K/ps from 1,900 to 700 K, at no pressure. r²SCAN relaxed the cells to zero pressure, though a cube keeps a shear stress of about 1 GPa, and aged them: it put a vacancy (neutral, and +2) or a proton at each O, or a hydride beside each metal atom, relaxed, undid that and relaxed again, and kept any form that was over 0.04 eV lower with no O–O or metal–metal bond. A wider search can still find lower ones. A sputtered or ALD film isn't made so, and its structure may differ.", "known_errors": "At three sites in r²SCAN with a whole hole, a 3×3×3 mesh in place of the four k-points changed the cross-section by 1% on average, and moved the edge and peaks by at most 0.1 eV, though a faint peak can come or go. No larger cell was tried, and no second code has repeated a spectrum.", "lab_check": "Six measured peaks of crystalline β-Ga₂O₃, In₂O₃ and Mg(OH)₂ were compared with our nearest ones. On the scale that we had fixed beforehand, from the highest peaks of ZnO and MgO, r²SCAN's with a whole hole were 1.0 eV off on average, or 30% of the peaks' spacing, which misses our bar of 15%. That matched different peaks of MgO, so after seeing the spectra we set the scale here on ZnO alone. On it the miss is 0.5 eV (15%) with a whole hole in either functional, which is no fresh test. Half a hole does as well on the oxides, but gives no separate first peak in the hydroxide. The heights weren't checked, and we found no measured spectrum of a film like these or of a defect.", "series": "O K edges: added H atoms in amorphous InGaZnO₄ (cooled at 270 K/ps)", "cell": {"name": "cell 8, site 107", "atoms_with_no_defect": "In24 Ga24 Zn24 O96", "side_Å": 12.96, "film's_density_g/cm³": 5.75}, "charge": "+1", "hydrogen_is": "a hydroxyl", "atoms_within_4_Å_of_the_defect_or_described_below,_by_their_numbers_in_this_cell,_xyz_in_Å": "H 168: 0.00 0.00 0.00; O 102: 0.11 -0.97 -0.10; O 107: 0.24 1.57 0.65; Ga 36: 1.79 -1.23 -0.83; O 90: -1.79 -0.46 1.66; Zn 69: -2.05 1.28 0.75; Zn 60: 0.06 0.71 2.47; Ga 34: -1.07 -2.16 0.99; O 127: 2.00 0.44 -1.65; Zn 56: 2.02 1.88 -0.30; Ga 24: 1.04 1.01 -3.12; O 128: 0.21 -3.45 0.35; O 141: -0.48 2.03 -2.78; O 153: -1.34 2.24 2.41; Ga 46: -0.12 3.27 1.41; O 106: 3.16 -1.62 0.32; O 77: -2.45 -0.74 -2.52; O 134: -2.49 -2.78 -0.11; O 88: 0.60 -0.69 3.62; O 116: -3.45 1.38 -0.48; O 146: 3.26 1.59 1.09; Zn 51: -0.42 3.47 -1.55; O 166: 1.99 -2.41 -2.26; O 119: 0.32 -0.59 -3.88", "about_this_form": ["The film doesn't go back once this defect is undone, so its changes include a lasting rearrangement."], "O": "atom 102", "is": "a hydroxyl's O", "neighbours_(and_how_many_O_each_metal_has)": "Ga at 1.85 Å (4 O), Ga at 1.99 Å (5 O); H at 0.982 Å", "from_the_defect_Å": 0.98, "in_the_perfect_film": "Ga at 1.82 Å (4 O), Ga at 1.94 Å (5 O), Zn at 1.99 Å (4 O)", "moved_from_there_Å": 0.42, "initial-state_shift_in_r²SCAN_eV": 0.69, "of_which_the_change_from_the_perfect_film_eV": 1.08, "absorption_in_the_perfect_film": {"cross-section_in_Mb_at_every_0.5_eV_from_528_eV": {"r²SCAN, whole hole": "0.00 0.00 0.00 0.00 0.00 0.01 0.05 0.13 0.27 0.47 0.74 0.98 1.09 1.05 0.75 0.54 0.55 0.65 0.61 0.49 0.47 0.54 0.60 0.58 0.55 0.54 0.54 0.59 0.62 0.66 0.66 0.63 0.63 0.63 0.56 0.47 0.42 0.39 0.37 0.35 0.33", "r²SCAN, half a hole": "0.00 0.00 0.00 0.00 0.01 0.03 0.07 0.15 0.26 0.41 0.62 0.84 1.09 1.15 0.90 0.71 0.76 0.78 0.65 0.55 0.60 0.68 0.65 0.61 0.60 0.59 0.62 0.65 0.72 0.79 0.79 0.80 0.83 0.80 0.68 0.57 0.52 0.49 0.45 0.41 0.39", "LAK, whole hole": "0.00 0.00 0.00 0.00 0.00 0.02 0.06 0.15 0.31 0.50 0.76 0.98 1.10 0.98 0.66 0.50 0.55 0.63 0.57 0.47 0.47 0.53 0.57 0.54 0.52 0.51 0.51 0.55 0.59 0.63 0.65 0.63 0.64 0.64 0.55 0.46 0.41 0.38 0.37 0.35 0.33"}, "peaks_in_eV_(and_Mb)": {"r²SCAN, whole hole": "534.2 (1.11), 536.6 (0.65), 539.1 (0.60), 542.8 (0.67)", "r²SCAN, half a hole": "534.3 (1.17), 536.3 (0.79), 538.6 (0.68), 544.1 (0.83)", "LAK, whole hole": "534.0 (1.10), 536.5 (0.63), 539.0 (0.57), 542.9 (0.65)"}, "edge_eV": {"r²SCAN, whole hole": 531.93, "r²SCAN, half a hole": 531.96, "LAK, whole hole": 531.83}, "mean_energy_eV": {"r²SCAN, whole hole": 539.15, "r²SCAN, half a hole": 539.46, "LAK, whole hole": 539.12}}, "absorption_with_the_defect": {"cross-section_in_Mb_at_every_0.5_eV_from_528_eV": {"r²SCAN, whole hole": "0.00 0.00 0.00 0.00 0.00 0.00 0.00 0.00 0.00 0.02 0.06 0.16 0.31 0.51 0.76 0.94 1.14 1.18 0.96 0.80 0.76 0.81 0.90 1.03 1.06 0.97 0.74 0.56 0.51 0.48 0.46 0.46 0.50 0.56 0.55 0.54 0.57 0.51 0.43 0.39 0.37", "r²SCAN, half a hole": "0.00 0.00 0.00 0.00 0.00 0.00 0.00 0.00 0.01 0.03 0.07 0.14 0.23 0.38 0.54 0.72 0.98 1.03 0.88 0.79 0.75 0.68 0.66 0.78 0.99 1.17 1.19 1.07 0.88 0.73 0.63 0.61 0.70 0.72 0.67 0.72 0.71 0.60 0.52 0.48 0.47", "LAK, whole hole": "0.00 0.00 0.00 0.00 0.00 0.00 0.00 0.00 0.00 0.02 0.06 0.15 0.29 0.49 0.75 0.96 1.18 1.19 0.92 0.76 0.75 0.79 0.88 1.02 1.05 0.94 0.70 0.53 0.49 0.46 0.43 0.43 0.47 0.55 0.56 0.54 0.58 0.53 0.43 0.38 0.36"}, "peaks_in_eV_(and_Mb)": {"r²SCAN, whole hole": "536.3 (1.21), 539.8 (1.06), 544.6 (0.57), 546.0 (0.57)", "r²SCAN, half a hole": "536.3 (1.05), 540.8 (1.20), 544.3 (0.73), 545.7 (0.73)", "LAK, whole hole": "536.2 (1.23), 539.8 (1.06), 546.0 (0.58)"}, "edge_eV": {"r²SCAN, whole hole": 533.81, "r²SCAN, half a hole": 534.07, "LAK, whole hole": 533.86}, "mean_energy_eV": {"r²SCAN, whole hole": 539.99, "r²SCAN, half a hole": 540.7, "LAK, whole hole": 539.99}}, "change_from_the_perfect_film_eV": {"edge": {"r²SCAN, whole hole": 1.88, "r²SCAN, half a hole": 2.1, "LAK, whole hole": 2.03}, "mean energy": {"r²SCAN, whole hole": 0.83, "r²SCAN, half a hole": 1.24, "LAK, whole hole": 0.86}}, "run_times": ["r²SCAN ground state, with core levels and field gradients, in VASP, 2 runs (168 to 169 atoms): 741 to 765 s each on 16 vCPUs (AMD EPYC, Intel Xeon).", "r²SCAN single point with a core hole, and its absorption at that density, in VASP, 2 runs (168 to 169 atoms): 2,268 to 2,480 s each on 16 vCPUs (AMD EPYC).", "r²SCAN single point with half a core hole, and its absorption at that density, in VASP, 2 runs (168 to 169 atoms): 1,738 to 2,266 s each on 16 vCPUs (AMD EPYC, Intel Xeon).", "LAK single point with a core hole, and its absorption at that density, in VASP, 2 runs (168 to 169 atoms): 2,100 to 3,124 s each on 16 vCPUs (AMD EPYC, Intel Xeon).", "LAK ground state, with core levels and field gradients, in VASP, 2 runs (168 to 169 atoms): 854 to 1,133 s each on 16 vCPUs (AMD EPYC)."]}